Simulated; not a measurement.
{"formula": "Cs2NaScF6", "space_group": "Fm-3m", "property": "point defect", "of": {"defect": "Mg on Sc's site"}, "method": {"name": "r²SCAN supercell at one k-point, searched from several starting structures in PBEsol, corrected for its size, and set against HSE06's band edges", "program": "VASP 6.6.1, with our DFT code for the band edges and the permittivity, and pydefect 0.10.1 for the correction", "known_error": "Twenty-four acceptors' levels were 0.26 eV from measured ones on average, and mostly too deep; formation energies were 0.5 eV off for Schottky and Frenkel pairs, nearly all in halides, and a like calculation of neutral oxygen vacancies was 0.8 eV off."}, "notes": ["Only the nearest neighbours are listed, so longer bonds may be left out.", "The remaining notes are on the crystal's structure and ground state.", "The gap of a halide in r²SCAN is typically 25 to 35% too narrow, by our tests."], "caution": "Some of these results are doubtful; see the notes after them.", "values": {"stable_charges": null, "transition_levels": null, "formation_energy_with_fermi_level_at_valence_band_top_eV": null, "formation_energy_with_fermi_level_in_mid_gap_eV": null}, "structure": {"cell": {"a": 8.823}, "sites": [["Cs", "8c", 0.25, 0.25, 0.25], ["Na", "4a", 0, 0, 0], ["Sc", "4b", 0.5, 0.5, 0.5], ["F", "24e", 0.2697, 0, 0]], "relaxed_in": "r²SCAN", "starting_structure": "a calculated one from the Materials Project"}, "ground_state": {"method": "r²SCAN", "program": "our DFT code", "energy_above_hull_meV_per_atom": 0, "magnetic_order": "none"}, "notes_on_the_results": {"notes": ["Charges from +3 to −1 were calculated, in a supercell of 60 atoms whose images lie 10.8 Å apart. There, at one mean-value k-point, away from Γ, VASP relaxed 15 defect structures with PBEsol, and then, with r²SCAN, the best at each charge that the defect held. A relaxation stops, often at its first step in the second functional, once it is predicted to gain under 4 meV more in the first or 8 meV in the second, and that gain is counted. One that runs out of steps may have up to 50 meV left. The size correction (after Kumagai and Oba) uses a static permittivity of 7.0.", "The band edges are HSE06's, by our DFT code, 9.4 eV apart. Aligned by the mean electrostatic potential, HSE06's valence-band top lies 1.02 eV below r²SCAN's, and its conduction-band bottom 0.71 eV above r²SCAN's, whose gap is 7.72 eV with the supercell's settings. Unless it is said below, a deep level stays put while those edges move, so its depth changes by that edge's shift.", "The defect's levels aren't settled, since at a charge of +1 a run didn't finish or didn't settle.", "The study goes on without counting those runs of the defect, so none of the numbers below is settled. As the Fermi level rises through the gap, the defect's charge goes from 0 to −1. (0/−1) lies 3.14 eV above the valence-band top and 6.31 eV below the conduction-band bottom: its hole traps itself on a pair of F that were 2.88 Å apart. That comes from the closed shell's own orbital, counted from the band edge, which avoids the self-interaction that spreads such a carrier. This level moves with that edge, so HSE06's shift is no part of its depth. A missing state could only deepen the acceptor level.", "At a charge of −1, it has 6 F at 2.04 Å, where Sc had 6 F at 2.03 Å. At a charge of 0 the defect has the trapped hole. It is shared by two F, which close from 2.88 to 2.03 Å and hold 49% of its orbital each.", "Formation energy, not settled: −1.77 eV with the Fermi level in mid-gap (−0.18 eV at the valence-band top and −6.49 eV at the conduction-band bottom), under the conditions of growth that favour the defect most, with chemical potentials, counted from the elements at 0 K, of −9.79 eV for Mg and −15.26 eV for Sc, in equilibrium with F₂ gas at 1000 K and 1 bar, solid NaF from the Materials Project, solid CsF from the Materials Project and solid Cs₇Mg₄F₁₅ (structure by analogy). Where the energy is below zero, the defect would form until it had moved the Fermi level.", "At a charge of 0 the defect can capture an electron from the conduction-band bottom, which frees 6.31 eV. Its luminescence isn't settled, since its levels aren't, so these numbers are only for information. The atoms then move, by 4.9 amu^½ Å in mass-weighted distance, and give 2.57 eV to phonons, so the emission peaks at 3.74 eV. Of that relaxation, 0.55 eV is the correction for the cell's size, mostly for the ions' polarisation beyond it. The motion and its forces are only those within the cell. By the forces that set off that motion, the phonons' mean energy is 48 meV, and so the Huang–Rhys factor is 53. That makes the band 0.83 eV wide at half its height in the cold, and 0.97 eV at 300 K. The two states' parabolas cross 1.4 eV up, which is the classical barrier to capture without light. Any error in HSE06's gap passes into these energies.", "At a charge of +1 at least one starting structure didn't settle, or rearranged the whole cell, and is left out."]}, "run_times": {"this_property": ["Our DFT code, r²SCAN single point (10 atoms, 4×4×4 k-mesh): 4 s on 4 vCPUs (AMD EPYC).", "Our DFT code, HSE06 single point with band energies (10 atoms, 3×3×3 k-mesh, bands at 3 k-points): 15 s on 16 vCPUs (AMD EPYC).", "Our DFT code, r²SCAN single point with band energies (10 atoms, 5×5×5 k-mesh, bands at 4 k-points): 4 s on 4 vCPUs (AMD EPYC).", "Our DFT code, r²SCAN DFPT Γ-point phonons, permittivity and Born charges with their ground state (10 atoms, 4×4×4 k-mesh, further k-points of its own for the field's response): 33 s on 4 vCPUs (AMD EPYC).", "pydefect, finite-size charge corrections, 21 runs: 2 to 3 s each on 4 vCPUs, summing to 43 s.", "Its runs, timed or not, include those on the perfect crystal, and any on an element, but not those behind its hull of competing phases."]}}